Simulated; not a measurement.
{"formula": "RaAu2O4", "space_group": "I4_1/a", "property": "electric field gradients and quadrupole couplings", "method": {"name": "r²SCAN", "program": "dft", "known_error": "These runs use's own PAW data, which differ from the ground state's."}, "notes": ["The gradients are for atoms at rest. Vzz is the tensor's principal value of largest size. A coupling is the size of eQVzz/h, for the isotope's tabulated quadrupole moment Q (Stone, IAEA, INDC(NDS)-0833, 2021).", "Spin–orbit coupling is left out, which can move the gradients at and beside Au. In our tests it moved some heavy elements' by next to nothing, and Bi's in Bi₂Se₃ by over half.", "We haven't compared a gradient at Ra with measurement, so the known error doesn't cover it.", "The remaining notes are on the crystal's structure and ground state.", "Nearly all the compounds of Ra from which the hull is built are copies of like elements' compounds, so a missing competing phase is likelier than usual.", "In our tests on compounds of Rh, Ir, Pd, Pt or Au with oxygen or a halogen, the gap in r²SCAN was typically 30 to 50% narrower than HSE06's, which may itself be too wide."], "caution": "Some of these results are doubtful; see the notes after them.", "values": {"sites": {"Ra": {"Vzz_1e21_V_per_m2": 12.5, "asymmetry": 0.0}, "Au": {"Vzz_1e21_V_per_m2": 13.5, "asymmetry": 0.32, "Vzz_axis": "at right angles to c", "isotope": "197Au", "quadrupole_coupling_size_MHz": 178, "highest_NQR_line_MHz": 90.5}, "O": {"Vzz_1e21_V_per_m2": -14.5, "asymmetry": 0.83, "isotope": "17O", "quadrupole_coupling_size_MHz": 8.97, "highest_NQR_line_MHz": 2.44}}}, "structure": {"origin_choice": 2, "cell": {"a": 6.613, "c": 10.279}, "sites": [["Ra", "4a", 0, 0.25, 0.125], ["Au", "8d", 0, 0, 0.5], ["O", "16f", 0.1495, 0.008, 0.3304]], "relaxed_in": "r²SCAN", "starting_structure": "a guess, made by putting other elements into another crystal's structure, with its cell estimated from like compounds, by learned potentials and a fit to DFT's volumes"}, "ground_state": {"method": "r²SCAN", "program": "dft", "energy_above_hull_meV_per_atom": 0, "magnetic_order": "none"}, "notes_on_the_results": {"notes": ["By Löwdin's projections in the DFT code, Au's d orbitals hold 9.00 electrons, and dxy + dx²−y² − (dxz + dyz)/2 − dz² is −0.61, with z along the axis of Vzz. These counts move charge from anions to cations, so they compare only between sites with like neighbours, and to about 0.03 electron. A positive imbalance makes Vzz more positive, but uneven p orbitals, which aren't counted, often outweigh it.", "The gradient at Au is less sure than the known error says. Those of linear gold(I) were 11 to 38% too small, and those of square-planar gold(III) up to 1.9 mm/s off, most of all where the measured one is near zero.", "Where the asymmetry is near 1, Vzz's sign and axis say little."]}, "run_times": {"this_property": ["r²SCAN single point with electric field gradients (14 atoms, 200 k-points): 34 s on 4 vCPUs (Intel Xeon).", "r²SCAN single point (14 atoms, 200 k-points): 52 s on 4 vCPUs (Intel Xeon).", "Together these used 5.7 vCPU-minutes."]}}